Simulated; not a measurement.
{"formula": "Bi4Si3O12", "space_group": "I-43d", "property": "piezoelectric response", "method": {"name": "r²SCAN, from the Berry phases and stresses of strained cells, the Born charges and the vibrations at Γ, at 0 K", "program": "dft", "known_error": "In our tests of r²SCAN on three crystals like wurtzite, d₃₃ was 2 to 20% from the measured one, and a soft crystal's coefficients, or those whose electrons' and atoms' parts largely cancel, can be much further off."}, "notes": ["The coefficients are the independent ones of one domain, in Voigt's notation, with x along a and y in the plane of a and b. e is for a held strain, and d for a free crystal.", "The values leave out spin–orbit coupling.", "The remaining notes are on the crystal's structure and ground state.", "With spin–orbit coupling a gap in r²SCAN is usually too narrow, so it needn't be nearer the real one than the gap without."], "caution": "The crystal's structure or ground state is in some doubt; see the notes after the results.", "values": {"largest_longitudinal_e_C_per_m2": 0.1, "largest_longitudinal_d_pC_per_N": 1.0, "largest_shear_d_pC_per_N": 1.7, "size_of_hydrostatic_d_pC_per_N": 0.0, "largest_longitudinal_g_mV_m_per_N": 7.0, "largest_thickness_coupling_k2_percent": 0.1, "largest_shear_thickness_coupling_k2_percent": 0.1, "largest_clamped_film_e31f_C_per_m2": 0.09, "largest_harvesting_figure_GPa": 0.1, "e_C_per_m2": {"e14": -0.09}, "d_pC_per_N": {"d14": -1.7}, "elastic_constants_GPa": {"C11": 144, "C12": 26.0, "C44": 53.5}}, "structure": {"cell": {"a": 10.311}, "sites": [["Bi", "16c", 0.0839, 0.0839, 0.0839], ["Si", "12a", 0.375, 0, 0.25], ["O", "48e", 0.038, 0.1179, 0.6903]], "relaxed_in": "r²SCAN", "starting_structure": "a measured one from the Crystallography Open Database"}, "ground_state": {"method": "r²SCAN", "program": "dft", "energy_above_hull_meV_per_atom": 0, "magnetic_order": "none"}, "notes_on_the_results": {"notes": ["The longitudinal e is largest in size along [111], at −0.10 C/m². Of that, −0.21 comes from the electrons with the atoms held, and +0.11 from the atoms' shifts, to which the vibration at 886 cm⁻¹ (61% O and 39% Si, by kinetic energy) gives +0.30.", "A plate's most nearly longitudinal thickness vibration has a coupling k² of up to 0.1%, with the plate's normal along [111]. Along it, the static permittivity with the cell held is 15.6, and the stiffness against stretching is 137 GPa. A shear thickness vibration's k² is up to 0.1%, with the normal along [110].", "In a film that its substrate holds in the plane, the transverse coefficient e₃₁,f, which is the charge on its faces for a stretch in the plane, is up to 0.09 C/m² in size, with the film's normal along (x, y, z) = (0.31, 0.31, 0.90). The harvesting figure e₃₁,f²/ε is up to 0.1 GPa, with the normal along (x, y, z) = (0.31, 0.31, 0.90), where the film's relative permittivity is 15.6.", "In size, the largest longitudinal d is 1.0 pC/N, along [111]. The largest voltage coefficient g of a plate with electrodes on its faces, which is d over the free crystal's permittivity, both along its normal, is 7.0 mV m/N, along [111]. The largest shear coefficient of any cut is 1.7 pC/N in size, with the field along [001], and the shear in the plane normal to the field. The crystal isn't polar, so an equal pressure on all sides gives no polarisation.", "The remaining notes are on the crystal's structure and ground state.", "The ground state's band edges weren't searched for again with spin–orbit coupling, so its gap with that may be too wide.", "Without spin–orbit coupling, a wide gap in r²SCAN of an oxide of Bi is typically within about 10% of the measured edge of absorption."]}, "run_times": {"this_property": ["r²SCAN DFPT Γ-point phonons, permittivity and Born charges with their ground state (38 atoms, 3×3×3 k-mesh): 90 s on one H100 GPU.", "r²SCAN single point with Berry-phase polarisation, 3 runs (38 atoms, 3×3×3 k-mesh): 81 s to 2.3 min each on 4 vCPUs (AMD EPYC), summing to 5.8 min.", "Together these used 23 vCPU-minutes and 90 s of an H100."]}}